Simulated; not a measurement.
{"fragment": "C2H2", "formula": "C2H2", "face": "TiN(100)", "about": "Part of a network of reactions for the thermal atomic layer deposition of TiN on itself. The slab was cut from the crystal at rev-vdW-DF2's lattice (a = 4.230 Å), and is 6.4 Å thick, with its lowest 50% of atoms held and N and Ti outermost. In rev-vdW-DF2 it had the lowest surface energy of 6 endings with the film's own formula, of 6 low-index faces that aren't polar, each in its smallest cell. In rev-vdW-DF2's tests of this slab with Cl, CO and an adatom, a finer k-mesh than the energies' moved an energy of adsorption by up to 0.03 eV (1.4%), a wider cell (where the site was the same) by 0.010 eV (0.5%), and more held layers by 0.12 eV (6.2%), where the percentages are of those energies' mean size. Its low work function can bring the program's warning of density in the vacuum, but 7.5 Å more vacuum moved the energies of NH₃, NH₂ and Br by under 0.001 eV (0.1% of their binding). Vibrations are taken on a rigid slab, so by the reduced mass the stretch of a bond to one of its N, other than H's, can be a quarter or more too low.", "method": "Plane-wave PAW DFT. rev-vdW-DF2 made the structures and vibrations, from starts that learned potentials proposed, and r²SCAN+rVV10, optB88-vdW and RPBE are single points on those structures. optB88-vdW is close kin to rev-vdW-DF2, so their agreement shows little, and RPBE has no dispersion, so it binds large fragments too weakly. A star marks what is adsorbed. Each fragment is alone in its cell on a clean face, where a film that grows is crowded and rough. Energies are electronic, with no zero-point energy unless they say so. The slab is Ti48N48, with its lowest 48 atoms held, in a cell of 1.07 nm² by 22.5 Å, with a dipole correction. Its k-mesh is 2×2 shifted for structures and 3×3 for energies, which are extrapolated from a Gaussian smearing of 0.2 eV. Each energy had a search for lower electronic states. rev-vdW-DF2's also tested for a magnet, and the other methods have spin only where it found one. Free molecules and solids were relaxed in rev-vdW-DF2 too, in cells and meshes of their own, and each method has one cutoff for them and the slab. Atoms count as bonded within 1.22 times the sum of their covalent radii plus 0.1 Å, and hollows of different stacking aren't told apart. Wavenumbers are with the slab held still, so by the reduced mass the stretch of a bond to one of its atoms is too low, by up to about half where that atom is much the lighter.", "search": "The learned potential PET-MAD relaxed 40 starts, which were made by docking it at random sites. It then tried 16 changes to the lowest. Another learned potential relaxed 96 more starts. DFT relaxed 5 of the proposed structures.", "known_errors": ["Against 9 binding energies of H, O and small molecules on Ru, Rh and Ir, derived from measurements, the mean absolute error was 0.33 eV (29% of the mean size) in rev-vdW-DF2, 0.49 (43%) in r²SCAN+rVV10, 0.33 (29%) in optB88-vdW and 0.29 (25%) in RPBE. In rev-vdW-DF2, all of them were too strong. RPBE's error is mostly that of NH₃ and two alkanes, which it binds too weakly or not at all. In rev-vdW-DF2, 7 differences between them of over 0.2 eV (0.61 on average) were 25% off, and 100% had the right sign. So rev-vdW-DF2 missed our pass mark (0.2 eV and 25%, with differences under 50% off and 85% right in sign). Trends between faces are barely tested. No measured case had a halogen, a precursor or a large ligand, or was on Mo or a compound.", "A random 75 early fragments were searched again, about three times as hard and from another seed. In rev-vdW-DF2 that found a state over 0.1 eV lower (3% of a mean formation energy) in 6 of them, by at most 0.8 eV. The larger ones among them had had about 50 to 65 starts on PET-MAD, where later ones have 112."], "adsorption_energy_eV": {"reaction": "C2H2(g) → C2H2*", "rev-vdW-DF2": -0.7, "r²SCAN+rVV10": -0.87, "optB88-vdW": -0.67, "RPBE": 0.01, "range": "0.88 eV, 156% of their mean size (0.20 eV without RPBE)", "signs": "too near zero to tell"}, "formation_energy_eV": {"reaction": "2 CH4(g) → C2H2* + 3 H2(g)", "rev-vdW-DF2": 3.81, "r²SCAN+rVV10": 4.04, "optB88-vdW": 3.76, "RPBE": 4.55, "range": "0.79 eV, 20% of their mean size (0.28 eV without RPBE)", "signs": "agree"}, "desorption": {"about": "Whole, by detailed balance with an ideal gas, assuming that every collision sticks with no barrier, on 15 sites a nm². It may react sooner. The adsorbate's atoms vibrate harmonically on a rigid slab, with imaginary modes and those under 50 cm⁻¹ raised to that, which understates the entropy of what is loosely bound.", "°C": [200, 300, 400], "rev-vdW-DF2_zero_point_change_on_adsorbing_eV": 0.09, "free_energy_of_adsorption_at_10_Pa_eV": {"rev-vdW-DF2": [0.54, 0.79, 1.04], "r²SCAN+rVV10": [0.37, 0.62, 0.87], "optB88-vdW": [0.56, 0.81, 1.06]}, "log10_rate_constant_per_s": {"rev-vdW-DF2": [9.9, 11.1, 11.9], "r²SCAN+rVV10": [8.1, 9.6, 10.6], "optB88-vdW": [10.2, 11.3, 12.1], "range": [2.1, 1.7, 1.5]}, "unbound_at_this_structure_or_too_weakly_bound_for_a_rate_in": ["RPBE"]}, "in_rev-vdW-DF2": {"bonded": "C to 1 N and 1 Ti; C to 1 Ti", "bonds_to_the_slab_Å": {"C1–N(s)": [1.44], "C1–Ti(s)": [2.65], "C3–Ti(s)": [2.17]}, "own_bonds_Å": {"C1–H2": 1.12, "C1–C3": 1.36, "C3–H4": 1.09}, "bader_charge_e": -0.29, "bader_charges_e": {"C1": 0.08, "H2": -0.02, "C3": -0.36, "H4": 0.02}, "work_function_eV": {"clean": 3.17, "with_it": 3.34}, "d_band_centre_of_the_bonded_atoms_when_clean_eV": 0.79, "largest_move_of_a_slab_atom_Å": 0.22, "wavenumbers_cm-1": "87 259 285 502 647 687 856 1013 1264 1418 2783 3053", "poses_and_their_eV_above_it_on_the_structures_mesh": [["C to 1 N and 1 Ti; C to 1 Ti", 0.0], ["C to 1 N and 2 Ti (×2)", 0.1], ["C to 1 Ti (×2)", 0.11], ["C to 1 Ti (×2)", 0.27]], "structure_Å": "C1 0.00 0.00 1.46; H2 0.19 -0.92 2.06; C3 -0.23 1.24 1.96; H4 -0.22 1.40 3.04; Ti(s) -0.48 2.16 0.00; N(s) -0.02 -0.16 0.03"}, "run_times": ["a search for a fragment's poses with the learned potential PET-MAD (100 atoms): 135 s on 16 vCPUs (AMD EPYC).", "relaxations with a learned potential, and not DFT (100 atoms): 11 s on one shared H100.", "rev-vdW-DF2 relaxation of a slab, 6 runs (96 to 100 atoms): 65 to 190 s each on 16 vCPUs (AMD EPYC, Intel Xeon).", "rev-vdW-DF2 single point on a slab, with a search for lower electronic states, 4 runs (96 to 100 atoms): 50 to 706 s each on 16 vCPUs (AMD EPYC, Intel Xeon).", "r²SCAN+rVV10 single point on a slab, with a search for lower electronic states, 2 runs (96 to 100 atoms): 131 to 266 s each on 16 vCPUs (AMD EPYC).", "optB88-vdW single point on a slab, with a search for lower electronic states, 2 runs (96 to 100 atoms): 57 to 105 s each on 16 vCPUs (AMD EPYC, Intel Xeon).", "RPBE single point on a slab, with a search for lower electronic states, 2 runs (96 to 100 atoms): 47 to 56 s each on 16 vCPUs (AMD EPYC, Intel Xeon).", "rev-vdW-DF2 force constants of an adsorbate by finite differences in the DFT code (100 atoms): 379 s on 16 vCPUs (Intel Xeon)."]}